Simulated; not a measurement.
{"formula": "CaNpVO6", "space_group": "P2_1/c", "property": "electric field gradients and quadrupole couplings", "method": {"name": "r²SCAN+U (U = 1 eV on Np and 1 eV on V)", "program": "dft", "known_error": "In our tests on 74 crystals, none a known magnet or with a U, 83 quadrupole couplings lay typically 10% from the measured ones, but small ones can be far off, and in four salts with nearly degenerate d orbitals Fe's Mössbauer splittings were mostly 1.6 to 3 times too large."}, "notes": ["The gradients are for atoms at rest. Vzz is the tensor's principal value of largest size. A coupling is the size of eQVzz/h, for the isotope's tabulated quadrupole moment Q (Stone, IAEA, INDC(NDS)-0833, 2021). A site's number counts its element's sites in the structure's order.", "Spin–orbit coupling is left out, which can move the gradients at and beside Np. In our tests it moved some heavy elements' by next to nothing, and Bi's in Bi₂Se₃ by over half.", "The gradients are those of the magnetic state, whose order, uneven filling of the orbitals or slight distortion can give a site a gradient or an asymmetry that the structure's symmetry forbids. Where it makes a site's atoms differ, the largest is given. An NQR line leaves out the hyperfine field of that order, which would split it.", "The remaining notes are on the crystal's structure and ground state.", "The ground state's moments on neptunium are the spins alone, without the orbital moments that spin–orbit coupling brings. The real moments on neptunium, and their order, may be quite different, or they may vanish.", "With spin–orbit coupling a gap in r²SCAN+U is usually too narrow, so it needn't be nearer the real one than the gap without.", "r²SCAN+U can choose the wrong magnetic order, or give one to a crystal that really has none."], "caution": "Some of these results are doubtful; see the notes after them.", "values": {"sites": {"Ca": {"Vzz_1e21_V_per_m2": -2.2, "asymmetry": 0.88, "isotope": "43Ca", "quadrupole_coupling_size_MHz": 2.17, "highest_NQR_line_MHz": 0.425}, "Np": {"Vzz_1e21_V_per_m2": null}, "V": {"Vzz_1e21_V_per_m2": -7.3, "asymmetry": 0.52, "Vzz_axis": "at 81° to its shortest bond (to O)", "isotope": "51V", "quadrupole_coupling_size_MHz": 9.18, "highest_NQR_line_MHz": 1.91}, "O1": {"Vzz_1e21_V_per_m2": 1.74, "asymmetry": 0.2, "isotope": "17O", "quadrupole_coupling_size_MHz": 1.08, "highest_NQR_line_MHz": 0.321}, "O2": {"Vzz_1e21_V_per_m2": 2.74, "asymmetry": 0.26, "isotope": "17O", "quadrupole_coupling_size_MHz": 1.69, "highest_NQR_line_MHz": 0.501}, "O3": {"Vzz_1e21_V_per_m2": -2.32, "asymmetry": 0.36, "isotope": "17O", "quadrupole_coupling_size_MHz": 1.44, "highest_NQR_line_MHz": 0.421}, "O4": {"Vzz_1e21_V_per_m2": -2.37, "asymmetry": 0.84, "isotope": "17O", "quadrupole_coupling_size_MHz": 1.46, "highest_NQR_line_MHz": 0.398}, "O5": {"Vzz_1e21_V_per_m2": 1.95, "asymmetry": 0.95, "isotope": "17O", "quadrupole_coupling_size_MHz": 1.21, "highest_NQR_line_MHz": 0.322}, "O6": {"Vzz_1e21_V_per_m2": 2.4, "asymmetry": 0.23, "isotope": "17O", "quadrupole_coupling_size_MHz": 1.49, "highest_NQR_line_MHz": 0.441}}}, "structure": {"cell": {"a": 5.09, "b": 11.037, "c": 8.87, "beta": 95.89}, "sites": [["Ca", "4e", 0.236, 0.1927, 0.4907], ["Np", "4e", 0.2383, 0.5664, 0.3367], ["V", "4e", 0.2772, 0.665, 0.7169], ["O", "4e", 0.0482, 0.6112, 0.5746], ["O", "4e", 0.0488, 0.049, 0.312], ["O", "4e", 0.0953, 0.7239, 0.8493], ["O", "4e", 0.4078, 0.7012, 0.1605], ["O", "4e", 0.4576, 0.0823, 0.6987], ["O", "4e", 0.4594, 0.1142, 0.0356]], "relaxed_in": "r²SCAN+U (U = 1 eV on Np and 1 eV on V)", "starting_structure": "a calculated one from the Alexandria database"}, "ground_state": {"method": "r²SCAN+U", "program": "dft", "energy_above_hull_meV_per_atom": 32, "magnetic_order": "antiferromagnetic", "kind_of_order_is_decided_in_this_method": false}, "notes_on_the_results": {"notes": ["In 10²¹ V/m², Vzz comes out as −29.3 (asymmetry 0.73) at Np. That isn't given as a value, since the f shell may be partly filled, and this calculation can't be relied on for which of its orbitals are filled.", "By Löwdin's projections, V's d orbitals hold 3.24 electrons, and dxy + dx²−y² − (dxz + dyz)/2 − dz² is −0.10, with z along the axis of Vzz. These counts move charge from anions to cations, so they compare only between sites with like neighbours, and to about 0.03 electron. A positive imbalance makes Vzz more positive, but uneven p orbitals, which aren't counted, often outweigh it.", "Where the asymmetry is near 1, Vzz's sign and axis say little.", "The remaining notes are on the crystal's structure and ground state.", "The crystal's relaxation began in space group P-31c with 18 atoms in the primitive cell, and didn't keep that symmetry.", "The magnetic order is undecided, since the states that were compared may fill their orbitals differently.", "Against the structure on which the magnetic orders were first compared, the lowest one's relaxation strains the crystal by up to 14.6% and shifts atoms by up to 1.01 Å.", "The electrons with a U may settle in several states, and this is the lowest that a search found in this cell. An order of f orbitals can distort a crystal far more here than it really does.", "The ground state's band edges weren't searched for again with spin–orbit coupling, so its gap with that may be too wide."]}, "run_times": {"this_property": ["r²SCAN+U single point with electric field gradients (72 atoms, 48 k-points, spin-polarised): 5.9 min on 16 vCPUs (Intel Xeon).", "r²SCAN+U single point (72 atoms, 48 k-points, spin-polarised): 12 min on 16 vCPUs (Intel Xeon).", "Together these used 4.7 vCPU-hours."]}}